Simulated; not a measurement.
{"formula": "Ag2Au3In", "space_group": "Cmmm", "property": "orbital make-up of the electronic states", "method": {"name": "r²SCAN, with Löwdin's projections of the states", "program": "our DFT code", "known_error": "In our tests on 61 crystals, our DFT code and VASP agreed within 0.05 eV on a centre and 1 point on a share nine times in ten, but another choice of orbitals often changes a share by 10 to 60% of itself, and typically moves a centre by 0.1 eV, or by 0.3 for an early metal's d and 0.7 for a metal's p."}, "notes": ["Our DFT code projects the states on free atoms' orbitals, made orthogonal by Löwdin's method, and our own script averages over energy, so counts and shares are approximate.", "A shell's centre is the mean energy of the middle 80% of its filled states, over all its element's atoms, and its marks are the means around their 10% and 90% points. Its count includes its share of the bonds, so a formally empty shell has one too.", "Energies are from the Fermi level, and states are counted down to −12 eV, or −17 for In 5s and In 5p. A shell may have gaps between its marks, so its centre is a mean and needn't be a level. Weight in a distant band can pull a mark far out, and the centre too.", "Densities of states are of both spins, and are converged to about 5%, except beside narrow peaks and in dips. Those at the Fermi level are averaged over about 0.1 eV, so beside a steep edge they take in its tail.", "These states are calculated without spin–orbit coupling, which would split Au 5d and In 5p."], "caution": "Some of these results are doubtful; see the notes after them.", "structure": {"cell": {"a": 4.3, "b": 12.947, "c": 7.809}, "sites": [["Ag", "2a", 0, 0, 0], ["Ag", "2d", 0, 0, 0.5], ["Ag", "4i", 0, 0.3313, 0], ["Au", "4l", 0, 0.5, 0.2409], ["Au", "8n", 0, 0.1672, 0.251], ["In", "4j", 0, 0.3422, 0.5]], "relaxed_in": "r²SCAN", "starting_structure": "a calculated one from the Alexandria database"}, "values": {"filled_shells": {"Ag 4d": {"electrons_per_atom": 9.9, "centre_eV": -4.68, "lower_mark_eV": -6.2, "upper_mark_eV": -3.1}, "Au 5d": {"electrons_per_atom": 9.7, "centre_eV": -4.57, "lower_mark_eV": -6.2, "upper_mark_eV": -3.0}, "In 5s": {"electrons_per_atom": 1.3, "centre_eV": -6.11, "lower_mark_eV": -9.4, "upper_mark_eV": -0.9}, "In 5p": {"electrons_per_atom": 2.4, "centre_eV": -4.23, "lower_mark_eV": -7.8, "upper_mark_eV": -0.6}}, "states_at_the_fermi_level_per_eV_per_atom": 0.3, "mean_states_per_eV_per_atom_in_ranges_from_the_fermi_level": {"−1.5 to 0 eV": 0.29, "−0.3 to 0 eV": 0.31, "0 to 0.3 eV": 0.27, "0 to 1.5 eV": 0.26}, "shares_at_the_fermi_level_percent": {"In 5p": 23, "Au 5d": 15, "In 5s": 9, "Ag 4d": 6, "the rest": 48}, "states_at_the_fermi_level_per_eV_per_atom_of_its_element": {"Ag 4d": 0.05, "Au 5d": 0.088, "In 5s": 0.16, "In 5p": 0.41}}, "ground_state": {"method": "r²SCAN", "program": "our DFT code", "energy_above_hull_meV_per_atom": 39, "magnetic_order": "none"}, "notes_on_the_results": {"notes": ["Within 1.5 eV of the Fermi level the density of states, per eV and atom and averaged over about 0.1 eV, is highest (0.31) at −0.15 eV. Within 1.5 eV of the Fermi level it is lowest (0.23) at +0.75 eV.", "The rest of the states lies in shells that aren't named, such as most elements' outer s, or in no orbital, as between the atoms. At the Fermi level it is so large that the named shells are a poor description. Most metals' empty p shells aren't projected on, so their neighbours' counts and shares take in part of that weight.", "The remaining notes are on the crystal's structure and ground state.", "The crystal's relaxation began in space group P2/m with 12 atoms in the primitive cell, and ended within 0.03 Å of the higher symmetry of space group Cmmm."]}, "run_times": {"this_property": ["Our DFT code, r²SCAN single point with density of states (12 atoms, 270 k-points, 1,440-point k-mesh for the density of states): 54 s on 16 vCPUs (AMD EPYC)."]}}